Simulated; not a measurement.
{"formula": "EuPdP", "space_group": "P6_3/mmc", "property": "vacancy", "of": {"defect": "Pd vacancy", "charge": 0}, "method": {"name": "r²SCAN supercell, relaxed in a fixed cell", "program": "dft", "known_error": "In 25 pure metals the vacancy's energy was 0.3 eV from the measured one on average and up to 1.1 eV off; no alloy or metallic compound was checked, and of magnetic compounds only two oxides, whose O vacancies were 0.3 and 0.9 eV too high."}, "notes": ["It is in a ferromagnetic supercell of 48 atoms that repeats every 11.0 Å.", "Without a U, a semilocal functional misjudges the 4f shell of Eu. So a vacancy that changes the number of 4f electrons may be 1 eV or more off, and in an oxide one that adds to them is probably too cheap.", "In the compound the chemical potential of Pd is at most its element's, and wherever it is lower, the vacancy costs less by as much.", "The remaining notes are on the crystal's structure and ground state.", "r²SCAN puts Eu's filled 4f levels too high, which narrows the gap of a compound of divalent Eu or closes it, and its volume can be 5% too small. It also binds trivalent Eu too weakly, by about 0.6 eV for each Eu atom beyond its usual error, in our test against measurement.", "r²SCAN can choose the wrong magnetic order in a metal."], "caution": "The crystal's structure or ground state is in some doubt; see the notes after the results.", "structure": {"cell": {"a": 4.145, "c": 8.327}, "sites": [["Eu", "2a", 0, 0, 0], ["Pd", "2c", "1/3", "2/3", 0.25], ["P", "2d", "1/3", "2/3", 0.75]], "relaxed_in": "r²SCAN", "starting_structure": "a calculated one from the Materials Project"}, "values": {"formation_energy_with_its_atom_put_in_its_element_eV": 1.36, "the_same_with_no_atom_moved_eV": 1.45, "element_as": "fcc Pd (space group Fm-3m, ferromagnetic in r²SCAN, unlike the real metal; the moments lower that metal by about 10 meV per Pd atom)", "change_of_net_moment_muB": 0.2}, "ground_state": {"method": "r²SCAN", "program": "dft", "energy_above_hull_meV_per_atom": 0, "magnetic_order": "ferromagnetic", "kind_of_order_is_decided_in_this_method": false}, "notes_on_the_results": {"notes": ["Relaxing moves the nearest atoms: 3 P by 0.03 Å outwards on average.", "A learned potential (PET-OMat) gave DFT its first guess, and found no other low minimum by pushing the atoms around this vacancy.", "The remaining notes are on the crystal's structure and ground state.", "Learned potentials relaxed some other structures of this formula and put them higher, and DFT didn't calculate them, so one may still be lower.", "The magnetic order is undecided, since the lowest states are too close to rank with confidence."]}, "run_times": {"this_property": ["The learned potential PET-OMat, relaxations of a supercell with a vacancy (47 atoms, 1 defect position): 30 s on 16 vCPUs (AMD EPYC).", "r²SCAN relaxation in a fixed cell, 2 runs (16 k-points, spin-polarised, 4 steps): 62 s (47 atoms) and 87 s (48 atoms) on 16 vCPUs (AMD EPYC).", "r²SCAN single point, 2 runs (6 atoms, spin-polarised): 11 s (128 k-points) and 42 s (1,152 k-points) on 4 vCPUs (AMD EPYC).", "r²SCAN single point, 2 runs (47 atoms, spin-polarised): 48 s (16 k-points) and 2.6 min (144 k-points) on 16 vCPUs (AMD EPYC).", "Together these used 1.8 vCPU-hours.", "Its runs, timed or not, include those on the perfect crystal, but not any shared ones behind its element's energy."]}}